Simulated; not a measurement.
{"formula": "DyCu4Al8", "space_group": "I4/mmm", "property": "orbital make-up of the electronic states", "method": {"name": "r²SCAN, with Löwdin's projections of the states", "program": "our DFT code", "known_error": "In our tests on 61 crystals, our DFT code and VASP agreed within 0.05 eV on a centre and 1 point on a share nine times in ten, but another choice of orbitals often changes a share by 10 to 60% of itself, and typically moves a centre by 0.1 eV, or by 0.3 for an early metal's d and 0.7 for a metal's p."}, "notes": ["Our DFT code projects the states on free atoms' orbitals, made orthogonal by Löwdin's method, and our own script averages over energy, so counts and shares are approximate.", "A shell's centre is the mean energy of the middle 80% of its filled states, over all its element's atoms, and its marks are the means around their 10% and 90% points. Its count includes its share of the bonds, so a formally empty shell has one too.", "Energies are from the Fermi level, and states are counted down to −12 eV, or −17 for Dy 5d and Al 3p. A shell may have gaps between its marks, so its centre is a mean and needn't be a level. Weight in a distant band can pull a mark far out, and the centre too.", "Densities of states are of both spins, and are converged to about 5%, except beside narrow peaks and in dips. Those at the Fermi level are averaged over about 0.1 eV, so beside a steep edge they take in its tail.", "The rest of the states lies in shells that aren't named, such as most elements' outer s, or in no orbital, as between the atoms. Most metals' empty p shells aren't projected on, so their neighbours' counts and shares take in part of that weight.", "The d shell of Dy is wide enough to take in part of the neighbours' states, so its weight in the filled states and at the Fermi level can be too high.", "The remaining notes are on the crystal's structure and ground state.", "Dy is calculated as trivalent, with its 4f electrons held in the core, so their moment and levels are left out. Its PAW file is pslibrary's, regenerated with an added f projector that was set by agreement with VASP."], "structure": {"cell": {"a": 8.735, "c": 5.089}, "sites": [["Dy", "2a", 0, 0, 0], ["Cu", "8f", 0.25, 0.25, 0.25], ["Al", "8i", 0.3482, 0, 0], ["Al", "8j", 0.281, 0.5, 0]], "relaxed_in": "r²SCAN", "starting_structure": "a calculated one from the Materials Project"}, "values": {"filled_shells": {"Dy 5d": {"electrons_per_atom": 2.6, "centre_eV": -2.86, "lower_mark_eV": -6.9, "upper_mark_eV": -0.6}, "Cu 3d": {"electrons_per_atom": 9.7, "centre_eV": -4.42, "lower_mark_eV": -5.5, "upper_mark_eV": -3.3}, "Al 3p": {"electrons_per_atom": 2.3, "centre_eV": -4.46, "lower_mark_eV": -8.7, "upper_mark_eV": -1.2}}, "states_at_the_fermi_level_per_eV_per_atom": 0.25, "mean_states_per_eV_per_atom_in_ranges_from_the_fermi_level": {"−1.5 to 0 eV": 0.24, "−0.3 to 0 eV": 0.22, "0 to 0.3 eV": 0.23, "0 to 1.5 eV": 0.4}, "shares_at_the_fermi_level_percent": {"Al 3p": 44, "Dy 5d": 17, "Cu 3d": 8, "the rest": 30}, "states_at_the_fermi_level_per_eV_per_atom_of_its_element": {"Dy 5d": 0.57, "Cu 3d": 0.068, "Al 3p": 0.18}}, "ground_state": {"method": "r²SCAN", "program": "our DFT code", "energy_above_hull_meV_per_atom": 0, "magnetic_order_without_4f_moments": "none"}, "notes_on_the_results": {"notes": ["Within 1.5 eV of the Fermi level the density of states, per eV and atom and averaged over about 0.1 eV, is highest (0.50) at +1.05 eV. Within 1.5 eV of the Fermi level it is lowest (0.20) at −0.25 eV."]}, "run_times": {"this_property": ["Our DFT code, r²SCAN single point with density of states (13 atoms, 8×8×8 k-mesh, 15×15×15 k-mesh for the density of states): 21 s on 16 vCPUs (AMD EPYC)."]}}